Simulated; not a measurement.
{"material": "amorphous Ti₆₁Ta₂₈Nb₆Ba₅ oxide", "family": "optical oxide films and glasses", "design": {"base": "Ti", "second": "Ta", "second_percent": 28, "third": "Ba", "third_percent": 5, "fourth": "Nb", "fourth_percent": 6}, "nominal_atomic_percent": {"Ba": 1.6, "Nb": 1.92, "O": 67.95, "Ta": 8.97, "Ti": 19.55}, "method": "One cell of this glass, which learned potentials quenched from the melt and DFT then relaxed. One cell's values scatter about the glass's. Springs kept the hot anions from pairing. So fast a quench leaves more disorder than a real glass has, and the composition may really crystallise or unmix. VASP then calculated the cells in r²SCAN+rVV10 at one k-point, without spin. A cell counts as relaxed if no force is over 0.15 eV/Å. A learned potential proposes how the ions follow a strain or a field, and directions in which it slides are pinned. That can leave one cell's modulus a fifth too high. The moduli are Voigt's averages, an upper bound. Neighbours are counted within 1.32 times the cation's usual distance to its three nearest anions, and their means are over the cations. The mean bond length averages each kind of bond's median. The formation energy is from the elements' crystals and molecules, whose runs had their own cutoff and k-meshes, with no correction. The electrons' responses are plain r²SCAN's. The spectrum is of independent electrons on a finer mesh, with the empty bands raised by HSE06's shift. Tauc's line is fitted where α is 30,000 to 200,000 per cm, and no gap is given where it ends well below the cells' lowest transitions. The index is at 633 nm, from ε∞ in a finite field, with that spectrum's dispersion.", "check_against_measurements": {"summary": "Against measurements on dense films and bulk glasses of oxides and oxynitrides, this method's mean error, and its root-mean-square error in a change, were: density 1% low and 5% (45 cases); Young's modulus 18% low and 21% (29 cases); index 1% high and 3% (34 cases); dielectric constant κ 3% low and 37% (76 cases); Tauc gap 13% low and 23% (31 cases, and 1 with no value). Over amorphous materials of all sorts, they were 1% high and 2% for 50 bond lengths, and 1% high and 13% for 53 coordination numbers. No formation energy or thermal conductivity was compared.", "properties": {"density": {"bar": "met", "least_change_taken_as_resolved": "12%"}, "Young's modulus": {"bar": "missed, with an error in a change of 21% (23% among films), against a bar of 11% and 64% for predicting no change", "least_change_taken_as_resolved": "26%"}, "refractive index": {"bar": "missed, with an error in a change of 4.1% among films, against a bar of 3.5% and 19% for predicting no change", "least_change_taken_as_resolved": "7%"}, "dielectric constant κ": {"bar": "missed, with an error in a change of 37% (45% among films), against a bar of 15% and 90% for predicting no change", "least_change_taken_as_resolved": "57%"}, "Tauc gap": {"bar": "missed, with an error in a change of 23%, against a bar of 9% and 39% for predicting no change", "least_change_taken_as_resolved": "26%"}, "mean bond length": {"bar": "missed, with an error in a change of 2.7% among films, against a bar of 2% and 22% for predicting no change", "least_change_taken_as_resolved": "4%"}, "mean coordination number": {"bar": "missed, with an error in a change of 13% (15% among films), against a bar of 10% and 69% for predicting no change", "least_change_taken_as_resolved": "17%"}}}, "atoms_in_the_cell": {"Ba": 1, "Nb": 2, "O": 69, "Ta": 10, "Ti": 19}, "density_g_per_cm3": 5.331, "youngs_modulus_gpa": 108.453, "mean_coordination": 5.719, "mean_bond_length_angstrom": 1.986, "formation_energy_ev_per_atom": -3.183, "static_dielectric_constant": 22.656, "refractive_index": 2.243, "tauc_gap_ev": 4.236, "bulk_modulus_gpa": 86.604, "shear_modulus_gpa": 41.994, "electronic_dielectric_constant": 4.776, "hse06_gap_between_levels_at_gamma_ev": 4.269, "failures": [], "structure_from_the_learned_potential": {"cubic_cell_side_angstrom": 10.909, "positions_angstrom": {"Ba": [[0.333, 10.162, 6.953]], "Nb": [[8.908, 9.354, 3.249], [7.076, 5.29, 0.963]], "O": [[1.95, 8.447, 8.221], [6.041, 2.483, 3.441], [0.604, 5.617, 1.308], [5.78, 9.518, 0.233], [2.76, 5.898, 5.696], [6.93, 8.555, 3.503], [9.103, 8.854, 7.941], [8.394, 0.271, 6.793], [2.21, 3.423, 10.529], [0.337, 5.524, 4.086], [3.577, 2.214, 1.955], [8.344, 6.104, 7.606], [7.472, 10.878, 4.262], [4.031, 8.395, 2.321], [10.464, 9.904, 10.096], [5.358, 10.584, 2.93], [6.053, 7.123, 1.196], [8.744, 5.481, 5.172], [0.328, 6.846, 6.673], [1.543, 8.736, 5.128], [9.899, 10.347, 4.456], [3.974, 3.431, 4.741], [2.688, 4.575, 2.346], [10.597, 1.617, 5.824], [2.926, 10.729, 7.729], [6.488, 1.199, 0.859], [4.997, 4.673, 10.134], [3.796, 10.865, 10.357], [7.79, 10.18, 1.767], [4.693, 2.382, 10.412], [7.883, 3.611, 0.856], [1.357, 0.754, 0.14], [8.629, 1.641, 3.009], [10.256, 3.957, 10.406], [2.194, 8.894, 10.648], [1.662, 3.718, 6.733], [7.28, 5.237, 3.076], [4.611, 5.925, 3.583], [1.462, 2.787, 3.86], [9.67, 3.865, 7.349], [6.842, 8.088, 8.594], [2.874, 0.308, 4.301], [10.363, 6.859, 9.609], [4.244, 4.964, 7.862], [5.865, 1.517, 8.515], [0.329, 2.732, 1.553], [10.131, 9.587, 1.642], [6.867, 9.047, 6.227], [2.144, 7.263, 3.307], [4.345, 8.883, 4.878], [1.756, 9.906, 2.334], [9.761, 4.075, 2.84], [5.308, 0.394, 5.808], [3.402, 5.895, 0.469], [9.504, 7.651, 3.569], [8.207, 8.448, 10.656], [7.388, 6.101, 10.168], [8.069, 2.773, 5.573], [4.011, 2.565, 7.338], [6.262, 4.721, 5.589], [6.821, 3.874, 8.093], [2.015, 5.761, 8.968], [4.415, 7.7, 9.455], [5.398, 4.36, 1.706], [9.522, 1.282, 0.308], [5.239, 10.105, 8.46], [7.549, 10.784, 9.584], [0.391, 1.889, 8.677], [8.849, 6.077, 1.395]], "Ta": [[8.846, 10.338, 0.047], [0.621, 2.473, 10.514], [8.81, 1.137, 5.191], [3.818, 3.718, 0.77], [2.788, 9.311, 3.851], [5.614, 0.564, 10.215], [5.7, 4.371, 3.867], [0.972, 9.943, 0.642], [3.433, 9.447, 9.115], [7.952, 4.477, 6.67]], "Ti": [[0.149, 2.827, 7.121], [8.57, 7.31, 8.846], [0.898, 6.986, 8.353], [10.227, 5.652, 0.196], [5.784, 8.931, 2.084], [4.522, 0.751, 7.321], [9.191, 5.749, 3.527], [3.057, 2.053, 3.71], [3.454, 6.485, 2.328], [0.862, 4.212, 2.782], [3.749, 5.979, 9.524], [3.32, 4.252, 6.378], [6.402, 7.924, 10.393], [5.199, 3.391, 8.682], [6.697, 0.988, 2.675], [1.34, 6.752, 5.073], [9.278, 2.649, 1.662], [5.93, 9.758, 4.894], [7.506, 9.75, 7.756]]}}, "structure_relaxed_by_dft": {"cubic_cell_side_angstrom": 10.89, "positions_angstrom": {"Ba": [[0.326, 10.176, 6.97]], "Nb": [[8.901, 9.341, 3.265], [7.039, 5.272, 0.956]], "O": [[1.951, 8.41, 8.205], [6.062, 2.486, 3.453], [0.596, 5.641, 1.309], [5.774, 9.489, 0.238], [2.758, 5.899, 5.687], [6.913, 8.512, 3.498], [9.088, 8.869, 7.926], [8.381, 0.278, 6.781], [2.218, 3.407, 10.48], [0.334, 5.504, 4.073], [3.571, 2.2, 1.951], [8.303, 6.136, 7.545], [7.475, 10.831, 4.257], [4.011, 8.387, 2.327], [10.452, 9.871, 10.095], [5.347, 10.553, 2.953], [6.033, 7.102, 1.193], [8.731, 5.414, 5.14], [0.309, 6.802, 6.671], [1.539, 8.71, 5.154], [9.899, 10.329, 4.467], [3.958, 3.439, 4.711], [2.672, 4.556, 2.316], [10.58, 1.648, 5.793], [2.943, 10.698, 7.695], [6.486, 1.19, 0.874], [4.984, 4.675, 10.13], [3.801, 10.845, 10.326], [7.773, 10.155, 1.783], [4.714, 2.382, 10.382], [7.875, 3.612, 0.841], [1.359, 0.764, 0.147], [8.632, 1.634, 3.021], [10.241, 3.952, 10.375], [2.203, 8.886, 10.626], [1.677, 3.716, 6.719], [7.258, 5.227, 3.064], [4.586, 5.911, 3.565], [1.443, 2.779, 3.859], [9.664, 3.902, 7.358], [6.835, 8.083, 8.58], [2.87, 0.307, 4.315], [10.325, 6.844, 9.589], [4.242, 4.97, 7.861], [5.875, 1.51, 8.483], [0.326, 2.736, 1.535], [10.106, 9.58, 1.649], [6.878, 9.013, 6.216], [2.127, 7.256, 3.313], [4.336, 8.835, 4.894], [1.742, 9.887, 2.354], [9.738, 4.078, 2.802], [5.321, 0.391, 5.777], [3.396, 5.886, 0.461], [9.493, 7.635, 3.592], [8.197, 8.434, 10.636], [7.372, 6.087, 10.135], [8.028, 2.763, 5.598], [4.038, 2.572, 7.305], [6.226, 4.726, 5.609], [6.832, 3.879, 8.126], [1.99, 5.724, 8.962], [4.43, 7.691, 9.439], [5.382, 4.337, 1.711], [9.513, 1.285, 0.292], [5.253, 10.085, 8.436], [7.54, 10.776, 9.572], [0.38, 1.872, 8.635], [8.808, 6.088, 1.391]], "Ta": [[8.826, 10.307, 0.058], [0.61, 2.465, 10.468], [8.799, 1.147, 5.164], [3.795, 3.721, 0.763], [2.781, 9.286, 3.861], [5.613, 0.568, 10.193], [5.685, 4.366, 3.872], [0.978, 9.929, 0.654], [3.432, 9.414, 9.088], [7.932, 4.477, 6.66]], "Ti": [[0.147, 2.846, 7.095], [8.554, 7.318, 8.803], [0.883, 6.959, 8.346], [10.195, 5.646, 0.2], [5.773, 8.895, 2.083], [4.529, 0.757, 7.291], [9.164, 5.746, 3.499], [3.046, 2.048, 3.701], [3.426, 6.479, 2.319], [0.85, 4.193, 2.784], [3.732, 5.971, 9.486], [3.333, 4.257, 6.362], [6.389, 7.9, 10.363], [5.207, 3.378, 8.672], [6.681, 0.97, 2.684], [1.322, 6.742, 5.074], [9.263, 2.634, 1.649], [5.916, 9.712, 4.895], [7.487, 9.767, 7.729]]}}, "run_times": ["melt and quench on the learned potential PET-MAD-S 1.6 (with VASP's single points, to correct its pressure), 6 runs (96 to 101 atoms): 7,878 to 14,423 s each on 4 vCPUs (AMD EPYC).", "r²SCAN+rVV10 relaxation in VASP, 6 runs (96 to 101 atoms): 752 to 3,293 s each on 16 vCPUs (AMD EPYC, Intel Xeon).", "r²SCAN response to a field in VASP, 4 runs (96 to 101 atoms): 1,645 to 3,987 s each on 16 vCPUs (AMD EPYC, Intel Xeon).", "r²SCAN+rVV10 force constants in VASP, 4 runs (96 to 101 atoms): 607 to 1,982 s each on 16 vCPUs (AMD EPYC, Intel Xeon).", "r²SCAN+rVV10 elastic constants in VASP, 6 runs (96 to 101 atoms): 1,092 to 4,183 s each on 16 vCPUs (AMD EPYC, Intel Xeon).", "HSE06 levels in VASP, 4 runs (96 to 101 atoms): 340 to 392 s each on 16 vCPUs (AMD EPYC, Intel Xeon).", "r²SCAN optical spectrum in VASP, 4 runs (96 to 101 atoms): 972 to 1,269 s each on 16 vCPUs (AMD EPYC)."]}